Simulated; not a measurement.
{"title": "CCl₄ breaking its C–Cl bond, on bare Cu(100)", "sort": "an etchant's dissociation", "process": "chemical etching, by neutral molecules or atoms in a vacuum, with no ions, light or solvent", "equation": "the surface + CCl₄(g) → CCl₃ (on 4 Cu) + Cl (on 4 Cu), where the CCl₃ is held only through its Cl, with no bond from its C to the surface", "notation": "A star marks an atom that is bound to the rest of the solid, a dot a dangling bond, and (g) one molecule or atom in the gas.", "surface": "bare Cu(100).", "molecules": ["CCl₄, carbon tetrachloride"], "series": [{"series": "A molecule breaks one of its bonds on a bare surface (the surface: bare Cu(100))", "what_changes": "the etchant", "here": "CCl₄"}, {"series": "A molecule breaks one of its bonds on a bare surface (the etchant: CCl₄)", "what_changes": "the surface and its site", "here": "bare Cu(100)"}], "method": {"slab": "The slab was cut from the bulk crystal, with 4 atomic layers. The lowest 2 are held at the bulk's places. For this record DFT relaxed all but the 32 held atoms of the slab's 64 (Cu₆₄), in a periodic cell of 10.07 by 10.07 Å at 90° (1.01 nm²) that is 25 Å high.", "dft": "Plane-wave PAW DFT, with a cutoff of 510 eV (around which the plane waves fade out), a 4×4 mesh of k-points shifted from Γ by 0.5 and 0.5 of a step, Gaussian smearing of 0.2 eV and a dipole correction. Each gas is one molecule in a box, at the same cutoff. Structures were converged on r²SCAN+rVV10's own forces, to 0.03 eV/Å unless a doubt says otherwise, by our optimiser, in which a learned potential only chooses the next point. Each energy is then a single point with a search for lower electronic states, magnetic ones included. The values in rev-vdW-DF2 and RPBE are such single points on r²SCAN+rVV10's structures, and not those methods' own minima or saddles. RPBE has no dispersion term, so can put a state that dispersion binds, as it does a large adsorbed molecule, far too high.", "search": "Paths were searched with the potential PET-MAD (PET-MAD-S 1.6, learned from r²SCAN without spin), with D3(BJ) added. From 3 choices of reacting atoms it relaxed 124 poses with the bonds half made, tried to climb from 21 of them to saddles, and drove the bonds from 10 other starts, and found 21 paths, repeats included. The choices were of these sorts: with only Cl drawn to Cu; with Cl drawn to Cu and C to Cu. One of the lowest paths was then tried in DFT. A lower path, or another reaction altogether, may exist. Any barrier between the gas and the path's start wasn't searched for in DFT. Beside those counts, a second search from 31 new starts, with another learned potential, offered DFT two further paths. The lowest product was sought from poses of the whole gas, and then by 604 relaxations in another learned potential, with the fragments set down at random sites or as in like cases' products. DFT relaxed 2 of the forms that those searches gave. The times that are listed leave out those searches' runs on the potentials.", "zero_point_terms": "They are harmonic, from the vibrations of 7 atoms at and around the reacting bonds, with all the others held."}, "known_errors": ["This sort of step hasn't been checked against measurements. Where 17 saddles from the same search were set against experiments, mostly for small molecules on silicon and metals, r²SCAN+rVV10's energy from the gas was off by 0.38 eV on average (70% of their mean size), and too low in 16. In a related check of 14 measured bonds of H, O, Cl and I atoms to metals, r²SCAN+rVV10 overbound by a mean 12% (28% in the four with a halogen), where RPBE erred by 5%.", "In a random 44 steps with a whole barrier, a harder search from another seed moved that by a mean 0.04 eV (3%), and lowered no highest saddle by over 0.05 eV, but in two it found only a barrier 0.3 or 0.5 eV (5 or 48%) higher. Of eight with a partial or stray path, it lowered one by 1.05 eV (75% of those barriers' mean). Of 11 with no barrier, it gave a saddle in one. ", "Energies are electronic ones, extrapolated to no smearing, with no zero-point, thermal or entropy terms and no spin–orbit coupling. They hold for this slab and coverage, and the slab's size wasn't varied for this case."], "reacting_bonds": {"mechanism_searched": "One C–Cl bond parts. The halves were drawn towards open atoms of the surface, but are free to end anywhere, or to part further.", "site_and_mechanism": "with Cl drawn to Cu and C to Cu", "bonds_to_break": ["Cl66–C65"], "pairs_that_the_search_drew_together": ["Cu49–Cl66", "Cu50–C65"]}, "outcome": "No barrier was found along this path. DFT followed it downhill to the reacted state. It starts 0.36 eV below the reactants apart, with the gas's nearest atom 3.5 Å from one of the surface's. The lowest product found with no other bond of the gas parted is CCl₃ (on 3 Cu) + Cl (on 4 Cu).", "values": [{"quantity": "barrier from the path's start to its end", "definition": "No saddle was found, in r²SCAN+rVV10. The other methods didn't test that.", "eV": {"r²SCAN+rVV10": 0.0}}, {"quantity": "reaction energy", "definition": "The energy of the path's end less that of the reactants apart. It's negative where the step releases energy. The product is the minimum in which this path ends, and may not be the lowest.", "eV": {"r²SCAN+rVV10": -2.17, "rev-vdW-DF2": -1.43, "RPBE": -0.19}, "agreement": "The slab's 2 methods with dispersion agree on the sign, and span 0.74 eV, or 34% of r²SCAN+rVV10's value. RPBE, without dispersion, has the same sign as r²SCAN+rVV10.", "zero_point_term_to_add_eV": {"r²SCAN+rVV10": -0.08}}, {"quantity": "reaction energy to the lowest product found", "definition": "The energy of the same bond's splitting, to the lowest product of a separate search over sites and conformers, which a learned potential proposed and DFT relaxed. No path to that product was calculated. This case's series take this value. In it C65 is bonded to Cl67, Cl69, Cl68 and Cu52; Cl66 is bonded to Cu50, Cu61, Cu49 and Cu62.", "eV": {"r²SCAN+rVV10": -3.18, "rev-vdW-DF2": -2.44, "RPBE": -1.12}, "agreement": "The slab's 2 methods with dispersion agree on the sign, and span 0.74 eV, or 23% of r²SCAN+rVV10's value. RPBE, without dispersion, has the same sign as r²SCAN+rVV10."}], "states": {"about": "All of these are r²SCAN+rVV10's, unless a key names another method. An atom's number is its place in the cell, and a bonded neighbour is any atom within about 1.3 times the sum of the covalent radii, which at a saddle can be a mere contact. Energies count from the surface before the step, with any arriving gas far away. Where a molecule has no bound empty level, its LUMO is a state of its box. A d band's centre is taken from 10 eV below the Fermi level to 5 eV above. The dipole is the whole cell's, and is positive where its positive end is on top.", "in_order": [{"state": "the surface before the step", "is": "a minimum", "bonded_neighbours_Å": {"Cu49": "8 Cu at 2.49 to 2.52", "Cu50": "8 Cu at 2.49 to 2.52"}, "bader_charges_e": {"Cu49": -0.02, "Cu50": -0.02}, "work_function_eV": 4.66, "d_band_centres_from_the_fermi_level_eV": {"Cu49": -2.52, "Cu50": -2.52}, "dipole_e_Å": 0.01}, {"state": "the arriving gas", "is": "a molecule of CCl₄", "lengths_Å": {"Cl66–C65": 1.77}, "bonded_neighbours_Å": {"C65": "Cl67 1.77, Cl68 1.77, Cl66 1.77, Cl69 1.77", "Cl66": "C65 1.77"}, "bader_charges_e": {"C65": 0.54, "Cl66": -0.13}, "homo_lumo_gap_eV": {"r²SCAN+rVV10": 5.31}}, {"state": "the path's start", "is": "no minimum, but the point from which DFT's free relaxation began, as the potential's search placed it", "energy_eV": -0.36, "lengths_Å": {"Cl66–C65": 1.78, "Cu49–Cl66": 3.71, "Cu50–C65": 4.51}}, {"state": "the path's end", "is": "a minimum", "energy_eV": -2.17, "lengths_Å": {"Cl66–C65": 5.09, "Cu49–Cl66": 2.47, "Cu50–C65": 5.39}, "bonded_neighbours_Å": {"Cu49": "Cl66 2.47, 8 Cu at 2.48 to 2.57", "Cu50": "Cl66 2.42, 8 Cu at 2.47 to 2.59", "C65": "Cl68 1.73, Cl69 2.06, Cl67 2.09", "Cl66": "Cu62 2.42, Cu50 2.42, Cu61 2.47, Cu49 2.47"}, "bader_charges_e": {"Cu49": 0.13, "Cu50": 0.13, "C65": 0.24, "Cl66": -0.57, "sum over the atoms from the gas": -1.26}, "work_function_eV": 4.91, "dipole_e_Å": -0.17, "other_bonds_since_the_reactants": "Cu50–Cl66, Cu51–Cl67, Cu52–Cl67, Cu61–Cl66, Cu62–Cl66, Cu63–Cl69 and Cu64–Cl69 formed"}]}, "structures": {"about": "Positions in Å of the reacting groups and the atoms that hold them, with the vacuum along +z. The minima and saddles are r²SCAN+rVV10's. The slab is periodic in its plane, so two bonded atoms may be printed a cell apart.", "the path's start": "Cu49 5.03 15.10 11.32; Cu50 5.04 17.62 11.34; Cu51 5.04 10.07 11.32; Cu52 5.04 12.59 11.32; Cu61 2.52 15.10 11.32; Cu62 2.52 17.62 11.32; Cu63 2.52 10.07 11.32; Cu64 2.52 12.59 11.32; C65 5.02 7.90 15.84; Cl66 5.01 16.59 14.71; Cl67 6.46 8.89 15.54; Cl68 5.04 7.31 17.51; Cl69 3.57 8.88 15.57", "the path's end": "Cu49 5.06 15.10 11.36; Cu50 5.07 17.63 11.35; Cu51 5.06 10.05 11.36; Cu52 5.06 12.61 11.37; Cu61 2.49 15.10 11.36; Cu62 2.48 17.64 11.35; Cu63 2.50 10.05 11.36; Cu64 2.49 12.61 11.36; C65 3.77 11.61 14.66; Cl66 3.78 16.42 13.00; Cl67 5.35 11.33 13.33; Cl68 3.77 13.33 14.91; Cl69 2.20 11.33 13.34"}, "run_times": ["search for the step's paths with the learned potential PET-MAD and D3(BJ) (69 atoms): 2,568 s on 16 vCPUs (AMD EPYC).", "starts for a second search with the learned potential PET-MAD and D3(BJ) (69 atoms): 333 s on 8 vCPUs (AMD EPYC).", "searches for saddles and their ends with a learned potential, and not DFT (69 atoms): 10 s on one shared H100.", "single points on a second search's paths with the learned potential PET-MAD and D3(BJ) (69 atoms): 41 s on 4 vCPUs (AMD EPYC).", "r²SCAN+rVV10 relaxation, with the learned potential PET-MAD choosing the steps, 4 runs (64 to 69 atoms): 136 to 1,207 s each on 16 vCPUs (AMD EPYC, Intel Xeon, Intel Xeon 6975P-C, Intel Xeon Platinum 8488C).", "r²SCAN+rVV10 single point, with a search for lower electronic states, 6 runs (64 to 69 atoms): 496 to 1,118 s each on 16 vCPUs (AMD EPYC, AMD EPYC 9755, Intel Xeon 6975P-C).", "r²SCAN+rVV10 relaxation of a molecule in the DFT code, with the learned potential PET-MAD choosing the steps (5 atoms): 13 s on 8 vCPUs (AMD EPYC).", "r²SCAN+rVV10 single point of a molecule in the DFT code, with a search for lower electronic states (5 atoms): 16 s on 8 vCPUs (AMD EPYC).", "r²SCAN+rVV10 search for saddles and their ends in the DFT code, with the learned potential PET-MAD choosing the steps (69 atoms): 1,975 s on 16 vCPUs (Intel Xeon).", "rev-vdW-DF2 single point, with a search for lower electronic states, 3 runs (64 to 69 atoms): 419 to 611 s each on 16 vCPUs (AMD EPYC, AMD EPYC 9755, Intel Xeon).", "RPBE single point, with a search for lower electronic states, 3 runs (64 to 69 atoms): 403 to 607 s each on 16 vCPUs (AMD EPYC, AMD EPYC 9755).", "rev-vdW-DF2 single point of a molecule in the DFT code, with a search for lower electronic states (5 atoms): 15 s on 8 vCPUs (AMD EPYC).", "RPBE single point of a molecule in the DFT code, with a search for lower electronic states (5 atoms): 16 s on 8 vCPUs (Intel Xeon).", "r²SCAN+rVV10 force constants by finite differences in the DFT code, 2 runs (64 to 69 atoms): 374 to 1,794 s each on 16 vCPUs (AMD EPYC).", "r²SCAN+rVV10 force constants by finite differences in the DFT code (5 atoms): 65 s on 8 vCPUs (AMD EPYC)."]}